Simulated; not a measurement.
{"formula": "AcAmN2", "space_group": "R-3m", "property": "orbital make-up of the electronic states", "method": {"name": "r²SCAN, with Löwdin's projections of the states", "program": "our DFT code", "known_error": "In our tests on 61 crystals, our DFT code and VASP agreed within 0.05 eV on a centre and 1 point on a share nine times in ten, but another choice of orbitals often changes a share by 10 to 60% of itself, and typically moves a centre by 0.1 eV, or by 0.3 for an early metal's d and 0.7 for a metal's p."}, "notes": ["Our DFT code projects the states on free atoms' orbitals, made orthogonal by Löwdin's method, and our own script averages over energy, so counts and shares are approximate.", "A shell's centre is the mean energy of the middle 80% of its filled states, over all its element's atoms, and its marks are the means around their 10% and 90% points. Its count includes its share of the bonds, so a formally empty shell has one too.", "What a shell has below the lowest energy that is counted, as in the 2s bands of N, O and F, is left out, so its count can be short.", "Energies are from the Fermi level, and states are counted down to −12 eV. A shell may have gaps between its marks, so its centre is a mean and needn't be a level. Weight in a distant band can pull a mark far out, and the centre too.", "In reality the 5f states of Am are much changed by spin–orbit coupling and by correlation, which are left out, so their figures are only a rough guide.", "Densities of states are of both spins, and are converged to about 5%, except beside narrow peaks and in dips. Those at the Fermi level are averaged over about 0.1 eV, so beside a steep edge they take in its tail.", "The rest of the states lies in shells that aren't named, such as most elements' outer s, or in no orbital, as between the atoms. Most metals' empty p shells aren't projected on, so their neighbours' counts and shares take in part of that weight.", "The d shells of Ac and Am are wide enough to take in part of the neighbours' states, so their weight in the filled states and at the Fermi level can be too high.", "The f shell of Ac is empty in the free atom, so its count is mixed in from other states, and its weight in the filled states and at the Fermi level depends much on the projection.", "The remaining notes are on the crystal's structure and ground state.", "Nearly all the compounds of Am from which the hull is built are copies of like elements' compounds, so a missing competing phase is likelier than usual.", "A partly filled 5f shell has several states in r²SCAN, and a calculation can end in one that is up to 0.1 eV per atom above the lowest, with another gap and another ranking of the magnetic orders. In our tests, r²SCAN's volumes for metals with moments on americium ran from 4 to 15% too large. In our tests against measurement, r²SCAN bound trivalent americium too weakly, by about 0.8 eV for each Am atom, and tetravalent by 0.4. So it can make americium divalent where it really isn't.", "The ground state's moments on americium are the spins alone, without the orbital moments that spin–orbit coupling brings. In trivalent americium, the usual kind, the orbital moment cancels the spin, so americium may really have no moment.", "DFT can miss strong correlation in the 5f bands of americium, so the real states at the Fermi level may be quite different.", "r²SCAN can give a metal moments that are too large, or that the real one lacks, and can choose the wrong order."], "caution": "The crystal's structure or ground state is in some doubt; see the notes after the results.", "values": {"filled_shells": {"Ac 6d": {"electrons_per_atom": 1.4, "centre_eV": -2.28, "lower_mark_eV": -3.7, "upper_mark_eV": -0.5}, "Ac 5f": {"electrons_per_atom": 0.4, "centre_eV": -2.37, "lower_mark_eV": -5.2, "upper_mark_eV": -0.9}, "Am 6d": {"electrons_per_atom": 1.4, "centre_eV": -2.4, "lower_mark_eV": -3.8, "upper_mark_eV": -0.8}, "Am 5f": {"electrons_per_atom": 6.3, "centre_eV": -0.85, "lower_mark_eV": -2.0, "upper_mark_eV": -0.3}, "N 2p": {"electrons_per_atom": 3.9, "centre_eV": -2.3, "lower_mark_eV": -3.5, "upper_mark_eV": -1.3}}, "states_at_the_fermi_level_per_eV_per_atom": 0.54, "mean_states_per_eV_per_atom_in_ranges_from_the_fermi_level": {"−1.5 to 0 eV": 1.22, "−0.3 to 0 eV": 0.67, "0 to 0.3 eV": 0.56, "0 to 1.5 eV": 0.35}, "shares_at_the_fermi_level_percent": {"Am 5f": 63, "N 2p": 14, "Ac 6d": 11, "Am 6d": 7, "Ac 5f": 2, "the rest": 3}, "states_at_the_fermi_level_per_eV_per_atom_of_its_element": {"Ac 6d": 0.25, "Ac 5f": 0.051, "Am 6d": 0.14, "Am 5f": 1.36, "N 2p": 0.15}}, "structure": {"cell": {"a": 3.703, "c": 18.28}, "sites": [["Ac", "3a", 0, 0, 0], ["Am", "3b", 0, 0, 0.5], ["N", "6c", 0, 0, 0.2408]], "relaxed_in": "r²SCAN", "starting_structure": "a guess, made by putting other elements into another crystal's structure, with its cell estimated from like compounds, by learned potentials and a fit to DFT's volumes"}, "ground_state": {"method": "r²SCAN", "program": "our DFT code", "energy_above_hull_meV_per_atom": 88, "magnetic_order": "ferromagnetic"}, "notes_on_the_results": {"notes": ["Within 1.5 eV of the Fermi level the density of states, per eV and atom and averaged over about 0.1 eV, is highest (2.67) at −0.90 eV. It stays above half of that from −1.03 to −0.48 eV. Within 1.5 eV of the Fermi level it is lowest (0.24) at +0.85 eV.", "The remaining notes are on the crystal's structure and ground state.", "Spin–orbit coupling takes the ground state's density of states at the Fermi level from 0.54 to 0.83 per eV per atom. So large a change may come from a sharp peak, and is then unreliable."]}, "run_times": {"this_property": ["Our DFT code, r²SCAN single point with density of states (4 atoms, 11×11×11 k-mesh, 21×21×21 k-mesh for the density of states, spin-polarised): 46 s on 16 vCPUs (Intel Xeon)."]}}